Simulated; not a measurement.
{"formula": "Ni6GeAs", "space_group": "P4/mmm", "property": "Bader charges", "method": {"name": "r²SCAN, with Bader's analysis of the density", "program": "our DFT code", "known_error": "In our tests on over 100 crystals, our DFT code's and VASP's mean charges of an element differed by 0.01 e in the median, and by about 0.3 e at most, in perchlorates, where our DFT code's match a calculation with all the electrons."}, "notes": ["Sites are numbered by element in the order of the structure's list, and are given only where an element's atoms differ by 0.05 e or more.", "A Bader charge is not an oxidation state: in a salt it's usually smaller, and in an alloy it also counts how the atoms share the space.", "Our own script averages the atoms' charges, and gives any maximum of the density on a bond between two like atoms of a non-metal or metalloid to those atoms.", "Electrons between the atoms, as in an electride, count as an atom's unless the density has a maximum there."], "structure": {"cell": {"a": 3.539, "c": 7.088}, "sites": [["Ni", "1a", 0, 0, 0], ["Ni", "1b", 0, 0, 0.5], ["Ni", "4i", 0, 0.5, 0.2496], ["Ge", "1c", 0.5, 0.5, 0], ["As", "1d", 0.5, 0.5, 0.5]], "relaxed_in": "r²SCAN", "starting_structure": "a calculated one, made by putting other elements into a structure from the Materials Project or the Crystallography Open Database and relaxing it with the learned potential PET-OMat"}, "values": {"mean_charges_e": {"Ni": -0.01, "Ge": 0.21, "As": -0.16}, "charges_of_unlike_sites_e": {"Ni1": -0.06, "Ni2": 0.04, "Ni3": -0.01}, "mean_basin_volumes_Å3": {"Ni": 10.4, "Ge": 12.4, "As": 13.8}}, "ground_state": {"method": "r²SCAN", "program": "our DFT code", "energy_above_hull_meV_per_atom": 33, "magnetic_order": "none"}, "run_times": {"this_property": ["Our DFT code, r²SCAN single point with Bader charges (8 atoms, 968 k-points): 21 s on 4 vCPUs (AMD EPYC)."]}}